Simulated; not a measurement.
{"series": "Permittivity and gap: rutile TiO₂ with 1 Ga for Ti and 1 M for Ti in 16 formula units, in the lowest arrangement found, stress-free", "what_changes": "M", "about": "These values are gathered from the members' own records, and the series may have further members that aren't given here. A pair of members is compared in the methods that have both. The methods disagree on it if two put it in opposite orders, each by more than any stated margin, and it's otherwise too close to tell if one is within that margin. Signs are counted likewise. A percentage is null where the mean size is within the margin. Agreement between methods doesn't show that they're right.", "quantities": [{"quantity": "1000 over the mean static permittivity"}, {"quantity": "the permittivity between fields of ±1 MV/cm along the most polarisable axis", "methods_and_checks": ["DFT in VASP at 0 K, in small ordered cells, from structures that the learned potential PET-MAD proposed. Each functional has its own relaxations. Of the checks against measurements that bear on such cells, r²SCAN+rVV10 passed none and missed 1, as the members' records say. A doped cell is one arrangement in one shape of cell, either of which can decide the sign of a change."], "agreement": {"margin": 4.9, "all methods": {"on_each_pair's_order": {"agree": 4, "disagree": 1, "too_close_to_tell": 1}}, "LDA against r²SCAN+rVV10": {"on_each_pair's_order": {"agree": 4, "disagree": 1, "too_close_to_tell": 1}, "mean_difference": -18.0, "mean_absolute_difference_as_percent_of_the_mean_size": 10.7}}}, {"quantity": "the gap, in eV", "methods_and_checks": ["DFT in VASP at 0 K, in small ordered cells, from structures that the learned potential PET-MAD proposed. Each functional has its own relaxations, but for the hybrids and any G₀W₀, which are on the r²SCAN+rVV10 structures. Of the checks against measurements that bear on such cells, HSE06 passed 1 and missed none, as the members' records say. A doped cell is one arrangement in one shape of cell, either of which can decide the sign of a change."], "agreement": {"margin": 0.02, "all methods": {"on_each_pair's_order": {"agree": 6, "disagree": 0}}, "LDA against r²SCAN+rVV10": {"on_each_pair's_order": {"agree": 6, "disagree": 0}, "mean_difference": -0.383, "mean_absolute_difference_as_percent_of_the_mean_size": 17.7}, "HSE06 against r²SCAN+rVV10": {"on_each_pair's_order": {"agree": 6, "disagree": 0}, "mean_difference": 1.18, "mean_absolute_difference_as_percent_of_the_mean_size": 54.5}, "dielectric-dependent hybrid against r²SCAN+rVV10": {"on_each_pair's_order": {"agree": 6, "disagree": 0}, "mean_difference": 0.885, "mean_absolute_difference_as_percent_of_the_mean_size": 40.9}}}]}